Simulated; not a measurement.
{"title": "Dissociative adsorption, on bare TiN(100): H₂S dissociates at a bond to H", "sort": "dissociative adsorption", "process": "Steps of this sort occur in chemical vapour and atomic layer deposition. These molecules and this surface are one of many combinations that were calculated for comparison, and need not be a working process.", "equation": "H₂S → SH* + H*", "notation": "A star marks what is bound to the surface.", "surface": "bare TiN(100)", "molecules": ["H₂S, hydrogen sulfide"], "series": [{"series": "on several surfaces: H₂S dissociates at a bond to H", "what_changes": "the surface", "here": "bare TiN(100)"}, {"series": "on bare TiN(100): HY dissociates at a bond to H", "what_changes": "the molecule HY", "here": "H₂S"}], "method": {"slab": "The slab was cut from the bulk crystal, with 4 atomic layers. The lowest 2 are held at the bulk's places. The cell has r²SCAN+rVV10's own lattice constants. For this record DFT relaxed all but the 52 held atoms of the slab's 104 (Ti₅₂N₅₂), in a periodic cell of 10.77 by 10.77 Å at 90° (1.16 nm²) that is 22.5 Å high.", "dft": "Plane-wave PAW DFT in our DFT code, with a cutoff of 510 eV (around which the plane waves fade out), a 3×3 mesh of k-points centred on Γ, Gaussian smearing of 0.2 eV and a dipole correction. Each gas is one molecule in a box, at the same cutoff. Structures were converged on r²SCAN+rVV10's own forces, to 0.03 eV/Å unless a doubt says otherwise, by our optimiser, in which a learned potential only chooses the next point. Each energy is then a single point with a search for lower electronic states, magnetic ones included. The values in rev-vdW-DF2 and RPBE are such single points on r²SCAN+rVV10's structures, and not those methods' own minima or saddles. RPBE has no dispersion term, so can put a state that dispersion binds, as it does a large adsorbed molecule, far too high.", "search": "Paths were searched with the potential PET-MAD (PET-MAD-S 1.6, learned from r²SCAN without spin), with D3(BJ) added. From 3 choices of reacting atoms it relaxed 190 poses with the bonds half made, tried to climb from 17 of them to saddles, and drove the bonds from 20 other starts, and found 37 paths, repeats included. The choices were of these sorts: with the molecule's H brought to an N atom bonded to five Ti, and its S to a Ti atom bonded to five N; over one Ti atom; with the molecule's H brought to a Ti atom bonded to five N, and its S to a Ti atom bonded to five N. A second learned potential made 134 further searches for saddles and relaxed 200 poses of the adsorbed gas. The path that is given began as the second potential's proposal. 4 of the lowest paths were then tried in DFT. The record gives one that runs downhill from the gas if there is one, and otherwise the lowest, preferring those without side reactions. Each saddle has a negative curvature in DFT, and was followed down on both sides. A lower path, or another reaction altogether, may exist. Any barrier between the gas and the path's start wasn't searched for in DFT.", "zero_point_terms": "They are harmonic, from the vibrations of 13 atoms at and around the reacting bonds, with all the others held. Each is for r²SCAN+rVV10's own states, and needn't suit a method whose value is between others.", "warnings": "The optimiser's points go through the program's interface for dynamics, which can warn of a trajectory's energy whenever the search jumps to an unrelated structure. A real change of electronic state at a given structure shows against its single point, and is then listed as a doubt."}, "known_errors": ["This sort of step missed our check against measurements. Against 10 barriers from the gas to the dissociation of H₂, CH₄ and NH₃ on elemental metals, derived from experiments, r²SCAN+rVV10 was off by 0.34 eV on average (55% of their mean size), and too low in 9. Of 24 differences over 0.3 eV between those cases, r²SCAN+rVV10 had the right sign in 24, and was off by 0.26 eV (35%) on average. Most of the references are for a rigid face, where ours relaxes. That of H₂ on Ru is on the way in from the gas, where ours is a later saddle. No precursor was checked.", "In 97 random steps of this kind, searched with one potential, a second search with twice the tries found a path more than 0.1 eV lower, or one with no barrier, in 16, where barriers averaged 0.9 eV. Three slower ones hadn't ended, and neither search can find a mechanism that wasn't among its routes.", "On our structures, mostly of non-metals, VASP's single points repeated 133 of r²SCAN+rVV10's barriers to 0.008 eV on average (1% of their mean size), and 159 reaction energies to 0.012 eV (1%). A finer k-mesh moved such values by under 0.01 eV on average (under 1%), and by 0.17 eV at most.", "Reactions weren't tested so.", "Energies are electronic ones, extrapolated to no smearing, with no zero-point, thermal or entropy terms and no spin–orbit coupling. They hold for this slab and coverage, and the slab's size wasn't varied for this case."], "doubts": ["Some of these results are doubtful; see the notes after them."], "reacting_bonds": {"site_and_mechanism": "with the molecule's H brought to an N atom bonded to five Ti, and its S to a Ti atom bonded to five N (as the search began, since a pair that it drew together doesn't meet on the path)", "bonds_to_break": ["H106–S105"], "pairs_that_the_search_drew_together": ["H106–N100", "S105–Ti90"]}, "outcome": "One saddle was found on the path.", "values": [{"quantity": "barrier", "definition": "The energy of the saddle less that of the path's start.", "eV": {"r²SCAN+rVV10": 0.16, "rev-vdW-DF2": 0.2, "RPBE": 0.22}, "agreement": "The slab's 2 methods with dispersion span 0.04 eV, or 25% of r²SCAN+rVV10's value.", "zero_point_term_to_add_eV": {"r²SCAN+rVV10": -0.08}}, {"quantity": "saddle's energy from the gas", "definition": "The energy of the saddle less that of the reactants apart. It's negative where the saddle lies below the gas's level.", "eV": {"rev-vdW-DF2": -0.32, "RPBE": 0.19}, "zero_point_term_to_add_eV": {"r²SCAN+rVV10": -0.03}}, {"quantity": "reverse barrier", "definition": "The energy of the saddle less that of the path's end.", "eV": {"r²SCAN+rVV10": 0.4, "rev-vdW-DF2": 0.31, "RPBE": 0.33}, "agreement": "The slab's 2 methods with dispersion span 0.09 eV, or 23% of r²SCAN+rVV10's value.", "zero_point_term_to_add_eV": {"r²SCAN+rVV10": -0.12}}, {"quantity": "adsorption energy", "definition": "The energy of the path's start less that of the reactants apart. It's negative where the gas binds, before it reacts. Only places near the reacting sites were searched.", "eV": {"r²SCAN+rVV10": -0.57, "rev-vdW-DF2": -0.52, "RPBE": -0.03}, "agreement": "The slab's 2 methods with dispersion agree on the sign, and span 0.05 eV, or 9% of r²SCAN+rVV10's value.", "zero_point_term_to_add_eV": {"r²SCAN+rVV10": 0.06}}, {"quantity": "reaction energy", "definition": "The energy of the path's end less that of the reactants apart. It's negative where the step releases energy. The product is the minimum in which this path ends, and may not be the lowest.", "eV": {"rev-vdW-DF2": -0.63, "RPBE": -0.14}, "zero_point_term_to_add_eV": {"r²SCAN+rVV10": 0.1}}, {"quantity": "reaction energy to the lowest product found", "definition": "The same equation's energy, to the lowest product of a separate search over sites and conformers, which a learned potential proposed and DFT relaxed. No path to that product was calculated. This case's series take this value. Its route or site, before it relaxed: with the molecule's H brought to a Ti atom bonded to five N, and its S to a Ti atom bonded to five N. In it Ti82 is bonded to H106, N94, N104, N95, N103 and N69; Ti86 is bonded to N73, N94, N93, N95, N99 and S105; S105 is bonded to H107, Ti86 and Ti80; H106 is bonded to Ti82.", "eV": {"r²SCAN+rVV10": -1.14, "rev-vdW-DF2": -0.83, "RPBE": -0.28}, "agreement": "The slab's 2 methods with dispersion agree on the sign, and span 0.31 eV, or 27% of r²SCAN+rVV10's value. RPBE, without dispersion, has the same sign as r²SCAN+rVV10."}], "rate_constants": {"about": "log₁₀ of rates in s⁻¹ over one saddle at one site, by harmonic transition-state theory. Each takes its method's energies, and r²SCAN+rVV10's quantum vibrations of the atoms that the zero-point terms cover, with those under 50 cm⁻¹ raised to that. The spread is that of the methods with dispersion. It isn't the whole error, since tunnelling, other paths, anharmonic motion and the other atoms' entropy are left out. None is given where a barrier is too low for the theory, or from a molecule that the method binds by under 3kT. They haven't been checked against measurements, and aren't rates of growth or etching.", "tables": [{"of": "From the path's start over the saddle. The molecule can desorb instead, so this doesn't rank gases by how readily they react.", "rates": [{"celsius": 100, "log10_per_second": {"r²SCAN+rVV10": 10.9, "rev-vdW-DF2": 10.2, "RPBE": null}, "spread_in_decades": 0.7}, {"celsius": 200, "log10_per_second": {"r²SCAN+rVV10": 11.0, "rev-vdW-DF2": 10.6, "RPBE": null}, "spread_in_decades": 0.4}, {"celsius": 300, "log10_per_second": {"r²SCAN+rVV10": 11.2, "rev-vdW-DF2": 10.8, "RPBE": null}, "spread_in_decades": 0.4}, {"celsius": 400, "log10_per_second": {"r²SCAN+rVV10": 11.3, "rev-vdW-DF2": 10.9, "RPBE": null}, "spread_in_decades": 0.4}]}, {"of": "Backwards from the path's end over the saddle.", "rates": [{"celsius": 100, "log10_per_second": {"r²SCAN+rVV10": 9.0, "rev-vdW-DF2": 10.1, "RPBE": 9.9}, "spread_in_decades": 1.1}, {"celsius": 200, "log10_per_second": {"r²SCAN+rVV10": 9.8, "rev-vdW-DF2": 10.7, "RPBE": 10.6}, "spread_in_decades": 0.9}, {"celsius": 300, "log10_per_second": {"r²SCAN+rVV10": 10.4, "rev-vdW-DF2": 11.1, "RPBE": 11.0}, "spread_in_decades": 0.7}, {"celsius": 400, "log10_per_second": {"r²SCAN+rVV10": 10.8, "rev-vdW-DF2": 11.4, "RPBE": 11.3}, "spread_in_decades": 0.6}]}]}, "notes": ["rev-vdW-DF2's values are less sure, since the program warned of the path's start, the saddle and the path's end (density in vacuum).", "RPBE's values are less sure, since the program warned of the path's start, the saddle and the path's end (density in vacuum)."], "states": {"about": "All of these are r²SCAN+rVV10's, unless a key names another method. An atom's number is its place in the cell, and a bonded neighbour is any atom within about 1.3 times the sum of the covalent radii, which at a saddle can be a mere contact. Energies count from the surface before the step, with any arriving gas far away. An imaginary wavenumber is from DFT's curvature along a direction that the optimiser's model gave, so its size is a lower limit. Stiff vibrations are the harmonic ones above 1300 cm⁻¹, of the atoms around the reacting bonds alone. Where a molecule has no bound empty level, its LUMO is a state of its box. A d band's centre is taken from 10 eV below the Fermi level to 5 eV above. The dipole is the whole cell's, and is positive where its positive end is on top.", "in_order": [{"state": "the surface before the step", "is": "a minimum", "bonded_neighbours_Å": {"Ti90": "N77 2.00, N99 2.12, N100 2.12, N98 2.12, N103 2.12", "N100": "Ti87 2.12, Ti88 2.12, Ti91 2.12, Ti90 2.12, Ti65 2.16"}, "bader_charges_e": {"Ti90": 1.84, "N100": -1.78}, "work_function_eV": 2.79, "d_band_centres_from_the_fermi_level_eV": {"Ti90": 0.6}, "dipole_e_Å": -0.14}, {"state": "the arriving gas", "is": "a molecule of H₂S", "lengths_Å": {"H106–S105": 1.34}, "stiff_vibrations_per_cm": [2703, 2716], "bonded_neighbours_Å": {"S105": "H107 1.34, H106 1.34", "H106": "S105 1.34"}, "bader_charges_e": {"S105": 0.05, "H106": -0.03}, "homo_lumo_gap_eV": {"r²SCAN+rVV10": 6.17}}, {"state": "the path's start", "is": "a minimum", "energy_eV": -0.57, "lengths_Å": {"H106–S105": 1.35, "H106–N100": 3.01, "S105–Ti90": 4.06}, "stiff_vibrations_per_cm": [2631, 2636], "bonded_neighbours_Å": {"Ti90": "N77 1.99, N98 2.11, N103 2.11, N99 2.12, N100 2.12", "N100": "Ti91 2.11, Ti88 2.12, Ti90 2.12, Ti87 2.13, Ti65 2.15", "S105": "H107 1.35, H106 1.35, Ti87 2.69", "H106": "S105 1.35"}, "bader_charges_e": {"Ti90": 1.83, "N100": -1.78, "S105": 0.01, "H106": 0.0, "sum over the atoms from the gas": 0.0}, "work_function_eV": 2.56, "dipole_e_Å": 0.01, "other_bonds_since_the_reactants": "Ti87–S105 formed"}, {"state": "the saddle", "is": "a saddle", "lengths_Å": {"H106–S105": 1.54, "H106–N100": 1.48, "S105–Ti90": 3.72}, "imaginary_wavenumber_per_cm": 725, "stiff_vibrations_per_cm": [2665], "bonded_neighbours_Å": {"Ti90": "N77 1.99, N98 2.08, N103 2.11, N99 2.12, N100 2.16", "N100": "Ti91 2.14, Ti88 2.16, Ti90 2.16, Ti65 2.18, Ti87 2.21", "S105": "H107 1.34, H106 1.54, Ti87 2.69", "H106": "S105 1.54"}, "bader_charges_e": {"Ti90": 1.84, "N100": -1.75, "S105": -0.37, "H106": 0.27, "sum over the atoms from the gas": -0.14}, "work_function_eV": 3.13, "dipole_e_Å": -0.37, "other_bonds_since_the_reactants": "Ti87–S105 formed"}, {"state": "the path's end", "is": "a minimum", "lengths_Å": {"H106–S105": 2.26, "H106–N100": 1.05, "S105–Ti90": 3.85}, "stiff_vibrations_per_cm": [2663, 2961], "bonded_neighbours_Å": {"Ti90": "N77 2.00, N98 2.03, N99 2.12, N103 2.12, N100 2.22", "N100": "H106 1.05, Ti91 2.16, Ti88 2.21, Ti65 2.22, Ti90 2.22, Ti87 2.32", "S105": "H107 1.35, Ti87 2.50", "H106": "N100 1.05"}, "bader_charges_e": {"Ti90": 1.84, "N100": -1.73, "S105": -0.57, "H106": 0.39, "sum over the atoms from the gas": -0.25}, "work_function_eV": 3.54, "dipole_e_Å": -0.64, "other_bonds_since_the_reactants": "Ti87–S105 formed"}]}, "structures": {"about": "Positions in Å of the reacting groups and the atoms that hold them, with the vacuum along +z. The slab is periodic in its plane, so two bonded atoms may be printed a cell apart. The minima and saddles are r²SCAN+rVV10's.", "the path's start": "Ti65 5.37 5.38 10.24; N77 5.80 3.31 10.24; Ti87 3.31 4.97 12.30; Ti88 4.97 7.46 12.24; Ti90 5.81 3.31 12.23; Ti91 7.46 5.80 12.24; N98 6.21 1.24 12.39; N99 3.73 2.89 12.39; N100 5.40 5.39 12.39; N103 7.87 3.73 12.39; S105 3.26 4.86 14.99; H106 4.54 5.21 15.27; H107 2.82 6.10 15.28", "the saddle": "Ti65 5.37 5.38 10.25; N77 5.80 3.31 10.24; Ti87 3.25 4.96 12.31; Ti88 4.97 7.50 12.23; Ti90 5.81 3.27 12.23; Ti91 7.50 5.80 12.24; N98 6.22 1.24 12.39; N99 3.73 2.89 12.38; N100 5.41 5.39 12.43; N103 7.87 3.73 12.39; S105 3.85 4.93 14.93; H106 4.85 5.22 13.79; H107 3.69 6.23 15.20", "the path's end": "Ti65 5.37 5.38 10.24; N77 5.80 3.31 10.24; Ti87 3.17 4.95 12.40; Ti88 4.97 7.55 12.23; Ti90 5.82 3.22 12.24; Ti91 7.55 5.81 12.23; N98 6.22 1.24 12.40; N99 3.73 2.88 12.36; N100 5.44 5.40 12.45; N103 7.87 3.73 12.39; S105 3.49 4.79 14.87; H106 5.17 5.32 13.46; H107 3.24 6.06 15.23"}, "notes_on_the_results": {"doubts": ["The program warned of the lowest product in RPBE (density in vacuum).", "The program warned of the electronic state or energy of the path's start (density in vacuum).", "The program warned of the electronic state or energy of the saddle (density in vacuum).", "The program warned of the electronic state or energy of the path's end (density in vacuum)."]}, "run_times": ["search for the step's paths with the learned potential PET-MAD and D3(BJ) (107 atoms): 2,224 s on 16 vCPUs (AMD EPYC).", "first guesses at the step's saddles with the learned potential PET-MAD and D3(BJ) (107 atoms): 288 s on 16 vCPUs (AMD EPYC).", "searches for saddles and their ends with a learned potential, and not DFT, 3 runs (107 atoms): 4 to 72 s each on one shared H100.", "turning groups about their bonds, with no energies: 2 s on 4 vCPUs (AMD EPYC).", "relaxations with a learned potential, and not DFT, 2 runs (107 atoms): 22 to 35 s each on one shared H100.", "checks of the proposed structures with the learned potential PET-MAD and D3(BJ), 2 runs (107 atoms): 15 to 94 s each on 8 vCPUs (AMD EPYC).", "r²SCAN+rVV10 relaxation in our DFT code, with the learned potential PET-MAD choosing the steps, 7 runs (104 to 107 atoms): 167 to 1,443 s each on 16 vCPUs (AMD EPYC, Intel Xeon).", "r²SCAN+rVV10 single point in our DFT code, with a search for lower electronic states, 10 runs (104 to 107 atoms): 593 to 1,808 s each on 16 vCPUs (AMD EPYC, Intel Xeon).", "r²SCAN+rVV10 relaxation of a molecule in our DFT code, with the learned potential PET-MAD choosing the steps (3 atoms): 27 s on 8 vCPUs (AMD EPYC).", "r²SCAN+rVV10 single point of a molecule in our DFT code, with a search for lower electronic states (3 atoms): 26 s on 8 vCPUs (AMD EPYC).", "r²SCAN+rVV10 search for saddles and their ends in our DFT code, with the learned potential PET-MAD choosing the steps (107 atoms): 12,965 s on 16 vCPUs (Intel Xeon).", "search for the lowest product with the learned potential PET-MAD and D3(BJ) (107 atoms): 234 s on 16 vCPUs (AMD EPYC).", "rev-vdW-DF2 single point in our DFT code, with a search for lower electronic states, 2 runs (104 to 107 atoms): 290 to 488 s each on 16 vCPUs (AMD EPYC).", "RPBE single point in our DFT code, with a search for lower electronic states, 2 runs (104 to 107 atoms): 362 to 1,080 s each on 16 vCPUs (AMD EPYC, Intel Xeon).", "rev-vdW-DF2 single point of a molecule in our DFT code, with a search for lower electronic states (3 atoms): 40 s on 8 vCPUs (Intel Xeon).", "RPBE single point of a molecule in our DFT code, with a search for lower electronic states (3 atoms): 26 s on 8 vCPUs (Intel Xeon).", "rev-vdW-DF2 single points on 3 structures in our DFT code, with a search for lower electronic states (107 atoms): 1,052 s on 16 vCPUs (AMD EPYC).", "RPBE single points on 3 structures in our DFT code, with a search for lower electronic states (107 atoms): 1,255 s on 16 vCPUs (AMD EPYC).", "r²SCAN+rVV10 force constants by finite differences in our DFT code, 4 runs (104 to 107 atoms): 1,981 to 7,483 s each on 16 vCPUs (AMD EPYC, Intel Xeon).", "r²SCAN+rVV10 force constants by finite differences in our DFT code (3 atoms): 85 s on 8 vCPUs (Intel Xeon)."]}